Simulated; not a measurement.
{"formula": "C13H9N3O2", "space_group": "P2_1", "property": "refractive index and optical absorption", "method": {"name": "r²SCAN+rVV10 by independent particles, moved to HSE06's gap, without excitons, local fields, phonons or spin–orbit coupling", "program": "dft", "known_error": "In our tests on three crystals of molecules or rare-gas atoms the refractive index was 6 to 9% too high, partly because their relaxed cells are denser than the measured ones."}, "notes": ["Local fields, which are strong in a molecule or a molecular ion, would lower the index most along its bonds, and can halve the birefringence, though they hardly changed a carbonate's.", "The onsets rest on HSE06's gap, which is too narrow in such crystals, and leave out excitons, which lower a real edge and so take back much of that error, or reverse it. In our two tests, that gap lay 0.3 and 0.4 eV above the measured edge of absorption."], "caution": "The crystal's structure or ground state is in some doubt; see the notes after the results.", "values": {"refractive_index_at_long_wavelengths": 1.9, "electronic_permittivity": 3.6, "refractive_index_at_589_nm": 1.98, "refractive_index_at_589_nm_by_polarisation": {"along b": 1.66, "at 31° from a": 2.04, "at 44° from c": 2.22}, "birefringence_at_long_wavelengths": 0.47, "birefringence_at_589_nm": 0.563, "abbe_number": 11, "onset_of_direct_absorption_at_1_per_μm_eV": 2.86, "onset_above_band_gap_eV": 0.12, "onset_of_direct_absorption_at_10_per_μm_eV": 3.14, "direct_absorption_at_589_nm_per_μm": 0, "efficiency_of_an_ideal_solar_cell_0.5_μm_thick_by_direct_absorption_percent": 5.7}, "structure": {"cell": {"a": 7.477, "b": 7.032, "c": 9.941, "beta": 103.02}, "sites": [["C", "2a", 0.0114, -0.0004, 0.01], ["C", "2a", 0.0281, 0.5874, 0.4214], ["C", "2a", 0.0601, 0.5, 0.3011], ["C", "2a", 0.048, 0.9683, 0.1514], ["C", "2a", 0.1423, 0.9586, 0.9344], ["C", "2a", 0.1623, 0.1318, 0.6115], ["C", "2a", 0.1736, 0.6176, 0.5354], ["C", "2a", 0.2194, 0.9032, 0.2214], ["C", "2a", 0.2333, 0.4325, 0.2936], ["C", "2a", 0.312, 0.8873, 0.0061], ["C", "2a", 0.3468, 0.5583, 0.5263], ["C", "2a", 0.353, 0.8643, 0.1485], ["C", "2a", 0.3752, 0.4658, 0.4073], ["H", "2a", 0.0588, 0.4976, 0.7936], ["H", "2a", 0.1187, 0.5598, 0.0422], ["H", "2a", 0.1522, 0.6873, 0.6276], ["H", "2a", 0.2427, 0.2008, 0.5479], ["H", "2a", 0.2586, 0.3606, 0.2034], ["H", "2a", 0.2485, 0.8797, 0.332], ["H", "2a", 0.4617, 0.5817, 0.6128], ["H", "2a", 0.4869, 0.8089, 0.1983], ["H", "2a", 0.512, 0.4194, 0.4032], ["O", "2a", 0.401, 0.7318, 0.8279], ["O", "2a", 0.3881, 0.3586, 0.0115], ["N", "2a", 0.1063, 1.0008, 0.7932], ["N", "2a", 0.2406, 0.0822, 0.7387], ["N", "2a", 0.4511, 0.8234, 0.9344]], "relaxed_in": "r²SCAN+rVV10", "starting_structure": "a measured one from the Crystallography Open Database"}, "ground_state": {"method": "r²SCAN+rVV10", "program": "dft", "energy_above_hull_meV_per_atom": 371, "magnetic_order": "none"}, "notes_on_the_results": {"notes": ["Every transition is moved up by 0.83 eV, which makes the least direct gap 2.79 eV, as in HSE06. The band gap in HSE06 is 2.74 eV, and without phonons nothing is absorbed between the two.", "The transition across r²SCAN+rVV10's least direct gap, at Γ, is weak: its Kane energy 2|p|²/m is 0.03 eV, as a mean over polarisations. The first transition at that point whose mean Kane energy is 1 eV or more lies 1.37 eV higher.", "Some polarisation reaches 1 per μm at 2.82 eV, and at 3.10 eV all of them do, a spread of 0.27 eV. The first polarisation lies along b and the last at 35° from a, 90° apart.", "Up to 10 eV, the mean ε₂, smoothed by 0.1 eV, has 6 peaks, of which the lowest in energy and the most prominent are 1.0 at 3.2 eV, 4.5 at 4.4 eV, 5.1 at 5.2 eV and 4.9 at 6.1 eV.", "Sunlight (AM1.5G) offers 3.6 mA/cm² above the band gap of 2.74 eV, of which a film 500 nm thick on a mirror, with no reflection at its front, absorbs 2.5 by direct transitions. With only the radiative loss of a perfect absorber with that gap, a film's efficiency would be 5.7%.", "The remaining notes are on the crystal's structure and ground state.", "In our tests on crystals of molecules, so narrow a gap in r²SCAN+rVV10 was typically 25 to 40% narrower than HSE06's, which may itself be too narrow."]}, "run_times": {"this_property": ["HSE06 single point with band energies (54 atoms, 18 k-points, bands at 6 k-points): 43 s on 16 vCPUs (AMD EPYC).", "r²SCAN+rVV10 single point with independent-particle optics (54 atoms, 36 k-points, 18-point k-mesh for the optics, 215 bands, k·p interpolation between the k-points): 37 s on 16 vCPUs (AMD EPYC).", "r²SCAN+rVV10 single point with independent-particle optics (54 atoms, 36 k-points, 1 k-point for the optics, 70 empty bands): 37 s on 16 vCPUs (AMD EPYC).", "Together these used 31 vCPU-minutes."]}}